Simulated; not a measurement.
{"material": "amorphous Si₂N₂O", "defect": "H in place of O", "method": "These results are calculated by density functional theory, in the hybrid HSE06 unless a key names another functional. The film is modelled by 6 periodic cells, with no surface, which were chosen from 32 for a low energy, a wide gap and few dangling bonds. First the learned potential PET-MAD-S 1.6 quenched 1 from the melt at about 60 K/ps, with springs to keep hot anions from pairing; learned NEP potentials quenched 5 from the melt at about 4 K/ps and a chosen density, with springs against gas molecules, and the learned PET-MAD-S 1.6 annealed those. r²SCAN then aged each by keeping whichever of over 100 local disturbances lowered it, and r²SCAN+rVV10 relaxed it to zero stress. Plain r²SCAN then relaxed its atoms once more. Each site is a random O atom of a cell. The film only relaxes about the defect, and isn't melted or annealed with it, so an impurity that was there during growth may be bonded otherwise. Our plane-wave PAW DFT code relaxed each charge at fixed volume and spin, first in r²SCAN (500 eV) from distorted starts and from the neighbouring charges' structures, and then in HSE06 (450 eV) from the best of those, at the k-point (¼, ¼, ¼), with Γ too for the band edges. Spin–orbit coupling and zero-point motion are left out. Charged cells have Kumagai and Oba's correction, and vertical levels that of Gake et al., both in our own code, with the film's dielectric constants from perturbation theory in r²SCAN, at Γ in one to three of its cells.", "known_error": "In our tests, mostly on vacancies, H and main-group guests in oxides and nitrides, a site's thermodynamic level in HSE06 moved by 0.05 eV in VASP at the same structures (root mean square), by 0.2 in a cell four times as large, and by 0.2 with 60% more starts, which moved a mean of six sites by 0.1. Most hardly moved, and a few by 1 eV or more. Those starts moved HSE06's vertical levels by 0.4 eV, and formation energies in both HSE06 and r²SCAN by 0.2, apart from two sites in Si₃N₄. Where we compared them, HSE06's gaps of such cells lay from about 1.5 eV under measured ones (SiO₂ and AlN) to about 1 over (Nb₂O₅), so whether a level near an edge is in a real film's gap isn't settled.", "check_against_measurements": "We found no measured level of an identified defect in an amorphous nitride. In HSE06, eleven vertical levels in amorphous oxides were 0.9 eV from measured absorption, photoemission and detrapping energies (root mean square), which misses our bar of 0.6, though an absorption also has the attraction that these leave out. The error in a change was 1.2 eV, against 2.1 for predicting none. HSE06's thermodynamic levels in two silicate glasses failed against redox potentials in melts: under 80% of pairs were in order, and changes were worse than predicting none. A melt compensates each charge and these cells don't, and the errors follow the defect's charge, by about 1 eV for each unit.", "definitions": "A level is the Fermi level at which two relaxed charges are equal in energy, whatever barrier lies between them. A vertical level keeps the atoms of its first charge, and has no attraction between electron and hole. Each method's edges are its own highest filled and lowest empty levels of the same cell with nothing added. They can be tail states, and they and the film's own traps can lie on the miscoordinated atoms that a fast quench leaves. U is the level at which a charge gains an electron less that at which it loses one. It is given only at sites where every carrier is on or beside the defect, so its mean needn't be the difference of the mean levels. A carrier counts as spread if under about half of it lies in a sphere of 15 atoms' volume. So small a cell can't hold a shallow, hydrogen-like state. A state with no unpaired electron is spin-restricted. Each method has its own state of each charge, which is the lowest that it found, except that one with a spread carrier has to be 0.7 eV lower to count, and one with a carrier trapped elsewhere 0.5 eV. Charges that weren't tried can be lower, as the film itself can trap further carriers. A bond is any contact within 0.45 Å of the covalent radii's sum that no third atom bridges at over 80°. Formation energies have the Fermi level at the method's own valence edge, and exchange atoms with H₂ molecules and O₂ molecules. They leave out what the glass itself gained, where undoing the defect shows a gain. An atom's spin or share is that in its Voronoi cell.", "charges_tried": ["+1", "0", "−1"], "site": "4 of 6", "place_angstrom": [9.33, 3.99, 8.99], "bonds_of_the_O_that_was_there_in_r2scan": "Si at 1.62, Si at 1.62 Å", "the_host_cells_atoms_by_number_of_bonds_in_r2scan": {"N": {"2": 1, "3": 42, "4": 1}, "O": {"2": 21, "3": 1}, "Si": {"4": 43, "5": 1}}, "structure_before_relaxing_made_from_the_r2scan_host": {"lattice_angstrom": [[10.914, -0.054, 0.13], [-0.053, 10.966, 0.241], [0.13, 0.241, 10.804]], "positions_angstrom": {"N1": [7.07, 7.89, 7.65], "N2": [8.35, 8.56, 3.06], "N3": [9.15, 5.31, 3.82], "N4": [4.66, 2.95, 1.29], "N5": [0.16, 7.31, 9.92], "N6": [0.18, 7.77, 3.77], "N7": [9.4, 1.36, 2.13], "N8": [4.72, 7.59, 9.45], "N9": [7.15, 4.11, 5.3], "N10": [1.96, 6.48, 0.44], "N11": [10.13, 6.5, 1.86], "N12": [2.48, 6.41, 8.42], "N13": [0.32, 10.53, 9.38], "N14": [7.04, 9.57, 5.29], "N15": [10.69, 0.41, 7.08], "N16": [4.58, 2.88, 9.33], "N17": [0.65, 8.8, 1.21], "N18": [1.11, 5.06, 3.79], "N19": [4.57, 0.67, 7.57], "N20": [6.7, 1.43, 5.86], "N21": [6.26, 9.37, 9.93], "N22": [10.74, 10.15, 3.73], "N23": [9.74, 8.45, 8.15], "N24": [2.72, 9.41, 2.91], "N25": [6.81, 4.29, 10.28], "N26": [9.08, 0.67, 4.9], "N27": [0.22, 2.04, 4.36], "N28": [8.83, 8.58, 10.92], "N29": [4.14, 2.86, 6.56], "N30": [2.09, 1.67, 8.58], "N31": [4.63, 4.91, 4.65], "N32": [6.81, 4.12, 2.55], "N33": [9.22, 5.74, 6.67], "N34": [9.28, 2.9, 6.58], "N35": [4.42, 7.42, 1.33], "N36": [1.86, 0.17, 0.3], "N37": [9.03, 4.03, 0.93], "N38": [4.16, 11.0, 5.42], "N39": [3.83, 0.69, 2.48], "N40": [4.1, 5.25, 10.42], "N41": [7.07, 0.14, 3.15], "N42": [5.15, 9.08, 3.41], "N43": [2.75, 3.19, 3.56], "N44": [4.99, 5.14, 7.8], "O45": [4.12, 9.87, 0.55], "O46": [9.26, 8.27, 5.68], "O47": [2.71, 5.19, 6.16], "O48": [7.08, 1.91, 0.96], "O49": [8.5, 10.62, 9.13], "O50": [2.2, 10.32, 7.25], "O51": [0.53, 4.55, 7.42], "O52": [0.39, 3.21, 2.02], "O53": [0.66, 7.03, 6.59], "O54": [3.16, 6.91, 3.8], "O55": [2.4, 3.08, 10.89], "O56": [7.64, 10.5, 0.95], "O57": [7.62, 6.35, 1.67], "O58": [6.92, 3.19, 7.84], "O59": [5.27, 2.46, 3.88], "O60": [7.24, 6.82, 5.12], "O61": [8.61, 6.26, 9.69], "O62": [4.64, 9.01, 7.33], "O63": [10.91, 2.27, 10.65], "O64": [2.31, 8.95, 9.78], "O65": [3.49, 5.1, 2.18], "Si66": [10.14, 1.57, 5.9], "Si67": [4.92, 8.69, 10.79], "Si68": [10.18, 0.81, 3.57], "Si69": [3.12, 10.66, 1.51], "Si70": [9.83, 4.28, 7.47], "Si71": [10.1, 2.67, 1.21], "Si72": [4.06, 10.4, 3.85], "Si73": [8.49, 4.71, 10.17], "Si74": [4.24, 4.56, 6.29], "Si75": [7.34, 8.14, 6.09], "Si76": [5.95, 3.99, 4.05], "Si77": [0.45, 7.12, 0.78], "Si78": [3.76, 2.05, 8.1], "Si79": [3.02, 5.13, 3.75], "Si80": [7.46, 0.29, 4.84], "Si81": [9.49, 7.61, 9.65], "Si82": [1.08, 3.31, 3.5], "Si83": [1.27, 9.93, 10.63], "Si84": [4.96, 1.43, 6.0], "Si85": [6.85, 9.4, 3.58], "Si86": [3.91, 3.59, 10.72], "Si87": [3.82, 10.33, 7.02], "Si88": [7.53, 2.85, 6.39], "Si89": [4.01, 2.37, 2.79], "Si90": [1.83, 7.37, 9.63], "Si91": [4.12, 6.09, 8.93], "Si92": [8.19, 5.49, 5.26], "Si93": [9.91, 10.19, 8.44], "Si94": [7.82, 0.76, 1.75], "Si95": [9.74, 8.76, 4.12], "Si96": [0.96, 9.08, 2.88], "Si97": [5.79, 8.5, 8.45], "Si98": [8.3, 4.97, 2.28], "Si99": [8.69, 7.56, 1.66], "Si100": [5.88, 3.93, 8.82], "Si101": [3.5, 6.02, 0.91], "Si102": [1.57, 5.78, 7.13], "Si103": [6.31, 3.32, 1.07], "Si104": [1.55, 1.88, 10.25], "Si105": [3.93, 7.98, 2.88], "Si106": [10.0, 7.32, 6.88], "Si107": [7.79, 9.88, 10.4], "Si108": [1.26, 0.34, 7.84], "Si109": [10.73, 6.05, 3.49], "H110": [9.33, 3.99, 8.99]}}, "gap_in_hse06_ev": 4.78, "gap_in_r2scan_ev": 3.81, "levels": [{"charges": "+1/0", "above_valence_edge_in_hse06_ev": 2.91, "below_conduction_edge_in_hse06_ev": 1.86, "above_valence_edge_in_r2scan_ev": 2.16, "notes_on_hse06": ["Here the spin changes on the atoms beside the H, and hardly on the H itself."]}, {"charges": "0/−1", "above_valence_edge_in_hse06_ev": 2.59, "below_conduction_edge_in_hse06_ev": 2.19, "above_valence_edge_in_r2scan_ev": 2.01, "notes_on_hse06": ["Here the spin changes on the atoms beside the H, and hardly on the H itself."]}, {"charges": "+1/−1", "above_valence_edge_in_hse06_ev": 2.75, "below_conduction_edge_in_hse06_ev": 2.03, "above_valence_edge_in_r2scan_ev": 2.08}], "vertical_levels": [{"from_charge": "0", "to_charge": "+1", "above_valence_edge_in_hse06_ev": 1.17, "below_conduction_edge_in_hse06_ev": 3.61}, {"from_charge": "0", "to_charge": "−1", "above_valence_edge_in_hse06_ev": 5.05, "below_conduction_edge_in_hse06_ev": -0.27, "notes_on_hse06": ["Here it lies within the conduction band."]}], "u_by_charge_in_hse06_ev": {"0": -0.33}, "states_in_hse06": [{"charge": "+1", "unpaired_electrons": 0, "lowest_of_the_charges_tried_at_fermi_levels": "below 2.75 eV", "formation_energy_in_hse06_ev": 3.44, "formation_energy_in_r2scan_ev": 4.29, "correction_included_in_hse06_ev": 0.2, "bonds_of_the_added_H": "Si at 1.46 Å", "other_minima": [{"uncorrected_energy_over_this_in_hse06_ev": 0.1, "unpaired_electrons": 0}], "unpaired_electrons_tried_in_either_method": [0], "starts": {"HSE06": 2, "r²SCAN": 9}, "largest_force_ev_per_angstrom": 0.022, "relaxed_positions_of_atoms_that_moved_over_0.15_angstrom": {"N2": [8.26, 8.42, 2.99], "O57": [7.75, 6.08, 1.3], "O61": [8.75, 6.17, 9.56], "Si73": [8.2, 5.19, 10.69], "Si98": [8.32, 4.81, 2.39], "H110": [9.4, 4.07, 8.81]}}, {"charge": "0", "unpaired_electrons": 1, "carriers": "on or beside the defect", "formation_energy_in_hse06_ev": 6.35, "formation_energy_in_r2scan_ev": 6.45, "bonds_of_the_added_H": "Si at 1.47 Å", "atoms_with_most_spin": [{"atom": "Si70", "spin": 0.51, "from_the_added_atom_angstrom": 2.3, "bonds": "O at 1.64, N at 1.76, N at 1.77 Å"}, {"atom": "H110", "spin": 0.14}], "other_minima": [{"uncorrected_energy_over_this_in_hse06_ev": 0.16, "unpaired_electrons": 1}], "unpaired_electrons_tried_in_either_method": [1], "starts": {"HSE06": 2, "r²SCAN": 16}, "largest_force_ev_per_angstrom": 0.027, "relaxed_positions_of_atoms_that_moved_over_0.15_angstrom": {"N33": [9.29, 5.81, 6.53], "O61": [8.8, 6.03, 9.6], "Si73": [8.48, 4.55, 10.23], "H110": [9.09, 3.5, 9.41]}}, {"charge": "−1", "unpaired_electrons": 0, "carriers": "on or beside the defect", "lowest_of_the_charges_tried_at_fermi_levels": "above 2.75 eV", "formation_energy_in_hse06_ev": 8.94, "formation_energy_in_r2scan_ev": 8.46, "correction_included_in_hse06_ev": 0.31, "bonds_of_the_added_H": "Si at 1.54, Si at 1.78 Å", "shortest_new_or_shortened_unbridged_contacts_between_the_films_cations": ["Si70–Si73 at 2.62 Å"], "unpaired_electrons_tried_in_either_method": [0, 2], "starts": {"HSE06": 1, "r²SCAN": 22}, "largest_force_ev_per_angstrom": 0.021, "relaxed_positions_of_atoms_that_moved_over_0.15_angstrom": {"N5": [0.21, 7.49, 9.97], "N34": [9.23, 2.91, 6.72], "O47": [2.62, 5.09, 6.24], "O51": [0.41, 4.55, 7.58], "O61": [8.57, 6.3, 9.88], "Si70": [9.66, 4.36, 7.66], "Si73": [8.53, 4.68, 10.01], "Si106": [9.98, 7.2, 7.1], "H110": [10.14, 6.42, 8.41]}}]}